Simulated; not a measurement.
{"formula": "Sr3Cu9Ga2", "space_group": "Immm", "property": "orbital make-up of the electronic states", "method": {"name": "r²SCAN, with Löwdin's projections of the states", "program": "our DFT code", "known_error": "In our tests on 61 crystals, our DFT code and VASP agreed within 0.05 eV on a centre and 1 point on a share nine times in ten, but another choice of orbitals often changes a share by 10 to 60% of itself, and typically moves a centre by 0.1 eV, or by 0.3 for an early metal's d and 0.7 for a metal's p."}, "notes": ["Our DFT code projects the states on free atoms' orbitals, made orthogonal by Löwdin's method, and our own script averages over energy, so counts and shares are approximate.", "A shell's centre is the mean energy of the middle 80% of its filled states, over all its element's atoms, and its marks are the means around their 10% and 90% points. Its count includes its share of the bonds, so a formally empty shell has one too.", "Energies are from the Fermi level, and states are counted down to −12 eV, or −17 for Ga 4s and Ga 4p. A shell may have gaps between its marks, so its centre is a mean and needn't be a level. Weight in a distant band can pull a mark far out, and the centre too.", "Densities of states are of both spins, and are converged to about 5%, except beside narrow peaks and in dips. Those at the Fermi level are averaged over about 0.1 eV, so beside a steep edge they take in its tail.", "The rest of the states lies in shells that aren't named, such as most elements' outer s, or in no orbital, as between the atoms. Most metals' empty p shells aren't projected on, so their neighbours' counts and shares take in part of that weight.", "The empty d shell of Sr is projected on for the shares, and not for the counts.", "The d shell of Sr is wide enough to take in part of the neighbours' states, so its weight at the Fermi level can be too high."], "values": {"filled_shells": {"Cu 3d": {"electrons_per_atom": 9.8, "centre_eV": -3.11, "lower_mark_eV": -4.1, "upper_mark_eV": -2.2}, "Ga 4s": {"electrons_per_atom": 1.5, "centre_eV": -6.66, "lower_mark_eV": -8.7, "upper_mark_eV": -1.5}, "Ga 4p": {"electrons_per_atom": 3.1, "centre_eV": -2.9, "lower_mark_eV": -5.7, "upper_mark_eV": -0.4}}, "states_at_the_fermi_level_per_eV_per_atom": 0.39, "mean_states_per_eV_per_atom_in_ranges_from_the_fermi_level": {"−1.5 to 0 eV": 0.38, "−0.3 to 0 eV": 0.4, "0 to 0.3 eV": 0.42, "0 to 1.5 eV": 0.43}, "shares_at_the_fermi_level_percent": {"Ga 4p": 27, "Sr 4d": 23, "Cu 3d": 16, "Ga 4s": 2, "the rest": 33}, "states_at_the_fermi_level_per_eV_per_atom_of_its_element": {"Sr 4d": 0.42, "Cu 3d": 0.098, "Ga 4s": 0.046, "Ga 4p": 0.74}}, "structure": {"cell": {"a": 4.189, "b": 10.096, "c": 12.339}, "sites": [["Sr", "2a", 0, 0, 0], ["Sr", "4i", 0, 0, 0.3025], ["Cu", "2d", 0.5, 0, 0.5], ["Cu", "8l", 0, 0.2856, 0.1051], ["Cu", "8l", 0, 0.2902, 0.3043], ["Ga", "4h", 0, 0.2278, 0.5]], "relaxed_in": "r²SCAN", "starting_structure": "a calculated one from the Alexandria database"}, "ground_state": {"method": "r²SCAN", "program": "our DFT code", "energy_above_hull_meV_per_atom": 67, "magnetic_order": "none"}, "notes_on_the_results": {"notes": ["Within 1.5 eV of the Fermi level the density of states, per eV and atom and averaged over about 0.1 eV, is highest (0.48) at the upper end of that range. Within 1.5 eV of the Fermi level it is lowest (0.35) at −0.95 eV."]}, "run_times": {"this_property": ["Our DFT code, r²SCAN single point with density of states, 2 runs (14 atoms, 9×9×9 k-mesh, 17×17×17 k-mesh for the density of states): 88 s to 3.7 min each on 16 vCPUs.", "Of these, the runs added for the analysis of the shells (methods run: r²SCAN) used 59 vCPU-minutes.", "Of these, the runs added for the analysis of the Fermi level (methods run: r²SCAN) used 23 vCPU-minutes.", "A calculation may also rest on runs that weren't added for it."]}}